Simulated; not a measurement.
{"formula": "CoZr3Se6", "space_group": "R-3", "property": "magnetic ground state among collinear orders", "method": {"name": "r²SCAN", "program": "dft", "known_error": "On metals of V to Ni other than oxides and halides in our tests, it told rightly whether a magnet has a net moment or is an antiferromagnet in 82 of 96, made strong magnets' net moments 14% too large on average, and gave moments to 13 of 22 that have no magnetic order. Its competing phases and elements may have used any of our builds. Put on one zero, their energies agreed within 0.13 meV per atom in nine of ten, but about one magnetic run in fifty ended in another state."}, "notes": ["The moments are spins alone, and a site's is that within a sphere whose radius is about 0.4 of its atom's shortest bond.", "Plain r²SCAN's moments in the antiferromagnetic metals that we tested were about right where the measured ones are large, but 1 to 2 μB too high where those are about 2 μB or less. Plain r²SCAN also gives moments, small or large, to many metals that have no magnetic order.", "Without a U, r²SCAN can turn an insulating sulfide or selenide with moments into a metal, as r²SCAN did GaV₄S₈ in our tests, though most such metals had no gap in HSE06 either.", "r²SCAN puts the magnetic metals Cr, Fe and Co too low in energy beside many of their compounds, so this crystal's energy above the hull may be too high."], "caution": "Some of these results are doubtful; see the notes after them.", "structure": {"cell": {"a": 6.508, "c": 18.368}, "sites": [["Co", "3a", 0, 0, 0], ["Zr", "3b", 0, 0, 0.5], ["Zr", "6c", 0, 0, 0.1669], ["Se", "18f", 0.0014, 0.3326, 0.0786]], "relaxed_in": "r²SCAN", "starting_structure": "a calculated one from the Materials Project"}, "values": {"magnetic_order": "antiferromagnetic", "kind_of_order_is_decided_in_this_method": false, "net_moment_μB_per_formula_unit": 0.0, "site_moments_μB": {"Co": [1.88, -1.88]}, "list_of_orders": [{"order": "the ground state's order (spins opposed in 2/3 of the Co–Co pairs at 6.51 Å and 1/3 at 7.18 Å)", "energy_meV_per_magnetic_atom": -5.6}, {"order": "parallel spins", "energy_meV_per_magnetic_atom": 0}, {"order": "spins opposed in none of the Co–Co pairs at 6.51 Å and all at 7.18 Å", "energy_meV_per_magnetic_atom": 4.3}, {"order": "spins opposed in 2/3 of the Co–Co pairs at 6.51 Å and 2/3 at 7.18 Å", "energy_meV_per_magnetic_atom": 5.4}]}, "ground_state": {"method": "r²SCAN", "program": "dft", "energy_above_hull_meV_per_atom": 53}, "notes_on_the_results": {"notes": ["By their coarse meshes of k-points, the list's energies can be several meV off.", "The magnetic order is undecided, since the lowest states are too close to rank with confidence. One of them has a net moment of 1.9 μB per formula unit, and the values are for another. Spins are opposed in 2/3 of the Co–Co pairs at 6.51 Å and in 1/3 at 7.18 Å. The spins form alternating (101) layers, 5.4 Å apart. With its spins parallel, the net moment is 1.88 μB per formula unit, which counts the spin outside the spheres too.", "This is the lowest state found from seven collinear starts. The list's distances and energies, per Co, are from rougher runs with fewer k-points, on the structure relaxed from parallel spins. With the full k-points, and relaxed only where that promised a gain, this state lies 3.4 meV per Co below parallel spins. Relaxing this order promised next to no gain, so its structure is the one to which the parallel start relaxed. The list leaves out the state without moments, which lies at +1021."]}}